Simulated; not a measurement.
{"formula": "K6MgBr8", "space_group": "Fm-3m", "property": "phonon spectrum", "method": {"name": "harmonic phonons by finite displacements in r²SCAN+rVV10", "program": "The DFT code for the forces and phonopy 4.13 for the interpolation, with our own scripts for the force constants and sums", "known_error": "In our tests of r²SCAN on insulators without moments, the highest optical frequency at Γ, without any longitudinal shift, was typically 1.3% from the measured one (91 crystals) and the entropy at 298 K 1.2% (62), with nine in ten within about 6 and 4%, but one soft polar mode was 30% too low."}, "notes": ["The force constants are from frozen waves at 6 distinct wavevectors, on a superlattice that is at least 25 Å across.", "The LO–TO splitting is from Born charges and ε∞ found by perturbation theory with r²SCAN.", "The optical frequencies at Γ are without the shift of the longitudinal modes.", "The sums over the modes are given whether or not the crystal survives to each temperature, and leave out anharmonicity and thermal expansion.", "An instability between the calculated wavevectors could be missed, as could a weak one to a uniform strain.", "The Debye temperature is that of a Debye spectrum with the same mean frequency, and can lie far from the usual one, which rests on the sound waves.", "The dispersion's lines are in the reciprocal axes of the conventional cell, and run from Γ up to the wave that doubles the primitive cell. A point with * is interpolated, which is least sure for the lowest branches, and can make a real mode imaginary. At ζ = 0 the longitudinal modes have their shift for that direction.", "The remaining notes are on the crystal's structure and ground state.", "The gap of a halide in r²SCAN+rVV10 is typically 25 to 35% too narrow, by our tests."], "values": {"has_imaginary_modes": false, "highest_frequency_cm-1": 232, "optical_frequencies_at_gamma_cm-1": [45, 45, 45, 50, 50, 50, 73, 73, 78, 78, 78, 85, 85, 85, 87, 87, 87, 97, 97, 97, 108, 108, 108, 117, 117, 121, 122, 122, 122, 135, 135, 135, 137, 137, 137, 145, 145, 145, 160, 213, 213, 213], "highest_longitudinal_frequency_at_gamma_cm-1": 232, "frequencies_at_zone_boundary_cm-1": {"X": [26, 26, 34, 34, 48, 50, 50, 60, 70, 70, 71, 71, 72, 78, 78, 90, 90, 90, 90, 91, 97, 97, 106, 107, 115, 115, 115, 117, 118, 118, 122, 122, 136, 137, 137, 142, 142, 143, 146, 146, 149, 154, 212, 212, 215], "L": [38, 38, 48, 53, 54, 54, 61, 61, 67, 67, 67, 71, 71, 72, 72, 76, 76, 85, 85, 89, 89, 94, 94, 107, 115, 115, 117, 117, 119, 127, 132, 133, 133, 133, 133, 138, 138, 138, 138, 150, 153, 167, 208, 208, 231]}, "dispersion_cm-1": {"(ζ, 0, 0)": {"ζ = 0": [0, 0, 0, 45, 45, 45, 50, 50, 50, 73, 73, 78, 78, 78, 85, 85, 87, 87, 87, 87, 97, 97, 97, 108, 108, 108, 117, 117, 121, 122, 122, 122, 135, 135, 135, 137, 137, 145, 145, 145, 160, 166, 213, 213, 232], "ζ = 1/2": [18, 18, 41, 41, 43, 53, 53, 65, 66, 66, 68, 68, 73, 75, 78, 82, 82, 89, 89, 97, 97, 99, 99, 106, 107, 107, 117, 117, 122, 122, 123, 130, 130, 136, 136, 140, 140, 141, 145, 145, 157, 161, 213, 213, 225], "ζ = 1": [26, 26, 34, 34, 48, 50, 50, 60, 70, 70, 71, 71, 72, 78, 78, 90, 90, 90, 90, 91, 97, 97, 106, 107, 115, 115, 115, 117, 118, 118, 122, 122, 136, 137, 137, 142, 142, 143, 146, 146, 149, 154, 212, 212, 215]}, "(ζ, ζ, 0)": {"ζ = 0": [0, 0, 0, 45, 45, 45, 50, 50, 50, 73, 73, 78, 78, 78, 85, 85, 87, 87, 87, 87, 97, 97, 97, 108, 108, 108, 117, 117, 121, 122, 122, 122, 135, 135, 135, 137, 137, 145, 145, 145, 160, 166, 213, 213, 232], "ζ = 1/2": [27, 38, 42, 48, 51, 53, 60, 63, 63, 64, 69, 70, 71, 72, 74, 77, 85, 87, 90, 90, 93, 95, 99, 108, 109, 114, 116, 118, 122, 124, 125, 129, 133, 133, 136, 137, 140, 140, 145, 146, 155, 162, 208, 213, 226], "ζ = 1": [26, 26, 34, 34, 48, 50, 50, 60, 70, 70, 71, 71, 72, 78, 78, 90, 90, 90, 90, 91, 97, 97, 106, 107, 115, 115, 115, 117, 118, 118, 122, 122, 136, 137, 137, 142, 142, 143, 146, 146, 149, 154, 212, 212, 215]}, "(ζ, ζ, ζ)": {"ζ = 0": [0, 0, 0, 45, 45, 45, 50, 50, 50, 73, 73, 78, 78, 78, 85, 85, 87, 87, 87, 87, 97, 97, 97, 108, 108, 108, 117, 117, 121, 122, 122, 122, 135, 135, 135, 137, 137, 145, 145, 145, 160, 166, 213, 213, 232], "ζ = 1/4*": [23, 23, 33, 47, 52, 52, 54, 54, 58, 69, 69, 72, 75, 75, 79, 79, 85, 88, 90, 90, 95, 95, 98, 103, 109, 109, 119, 121, 121, 124, 124, 126, 134, 136, 136, 136, 136, 143, 143, 147, 158, 166, 211, 211, 232], "ζ = 1/2": [38, 38, 48, 53, 54, 54, 61, 61, 67, 67, 67, 71, 71, 72, 72, 76, 76, 85, 85, 89, 89, 94, 94, 107, 115, 115, 117, 117, 119, 127, 132, 133, 133, 133, 133, 138, 138, 138, 138, 150, 153, 167, 208, 208, 231]}}, "density_of_states": {"bin_width_cm-1": 20, "percent_of_modes": [0, 6, 11, 18, 15, 14, 18, 10, 1, 0, 5, 2]}, "mean_frequency_cm-1": 105, "mean_frequency_by_element_cm-1": {"K": 115, "Mg": 198, "Br": 85}, "debye_temperature_of_the_mean_frequency_K": 201, "widest_gap_cm-1": 40, "branch_groups": [{"branches": 42, "range_cm-1": [0, 167], "kinetic_energy_percent": {"Br": 57, "K": 42}}, {"branches": 3, "range_cm-1": [207, 232], "kinetic_energy_percent": {"Mg": 87}}], "zero_point_energy_meV_per_atom": 19.5, "vibrational_free_energy_meV_per_atom": {"50 K": 18, "100 K": 11, "200 K": -19, "298 K": -60, "600 K": -230, "1000 K": -516}, "vibrational_entropy_J_per_K_mol_atoms": {"50 K": 8.1, "100 K": 19.9, "200 K": 35.3, "298 K": 44.9, "600 K": 62.1, "1000 K": 74.8}, "isochoric_heat_capacity_J_per_K_mol_atoms": {"50 K": 13.0, "100 K": 20.4, "200 K": 23.6, "298 K": 24.3, "600 K": 24.8, "1000 K": 24.9}, "isochoric_specific_heat_at_298_K_J_per_g_K": 0.406, "mean_on_site_force_constant_N_per_m": {"K": 33, "Mg": 59, "Br": 40}, "rms_displacement_along_one_axis_at_298_K_Å": {"K": 0.167, "Mg": 0.145, "Br": 0.155}, "rms_displacement_along_one_axis_at_0_K_Å": {"K": 0.067, "Mg": 0.066, "Br": 0.055}}, "structure": {"cell": {"a": 12.908}, "sites": [["K", "24d", 0, 0.25, 0.25], ["Mg", "4a", 0, 0, 0], ["Br", "8c", 0.25, 0.25, 0.25], ["Br", "24e", 0.2114, 0, 0]], "relaxed_in": "r²SCAN+rVV10", "starting_structure": "a calculated one, made by putting other elements into a structure from the Materials Project or the Crystallography Open Database and relaxing it with the learned potential PET-OMat"}, "ground_state": {"method": "r²SCAN+rVV10", "program": "dft", "energy_above_hull_meV_per_atom": 21, "magnetic_order": "none"}, "notes_on_the_results": {"notes": ["The zone's boundary is listed only where a wave doubles the cell. The softest mode there has 63% of its kinetic energy on Br and 37% on K. K moves furthest."]}, "run_times": {"this_property": ["r²SCAN+rVV10 single point (15 atoms, 32 k-points): 20 s on 4 vCPUs (Intel Xeon).", "r²SCAN+rVV10 single point, 33 runs: from 6 s (15 atoms, 32 k-points) to 58 s (60 atoms, 8 k-points) on 16 vCPUs, summing to 16 min.", "r²SCAN DFPT permittivity and Born charges with their ground state (15 atoms, 16 k-points, further k-points of its own for the field's response): 10 s on 16 vCPUs (Intel Xeon).", "phonopy, phonon spectrum and thermal properties from given force constants (15 atoms): 4 s on 4 vCPUs (AMD EPYC).", "phonopy, phonon density of states from given force constants (15 atoms): 4 s on 4 vCPUs (AMD EPYC).", "phonopy, phonon dispersion from given force constants (15 atoms): 3 s on 4 vCPUs (AMD EPYC).", "Together these used 4.3 vCPU-hours."]}}